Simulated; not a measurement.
{"film": "amorphous In–Ga–Zn oxide (In:Ga:Zn = 3:1:1)", "defect": "one added H", "method": "Plane-wave PAW DFT in VASP 6.6.1, with the potentials In_d, Ga_d_GW, Zn, O and H, at 450 eV, in a periodic amorphous cell of about 72 metal atoms, made self-consistent at the one k-point (¼, ¼, ¼). Each run begins with a rough one in PBEsol, which in a charged cell gives a BRMIX warning, as it starts from neutral atoms. Every run is a single point at a structure that r²SCAN relaxed in our DFT code, in a cell that a learned potential had quenched. A defect's structure is a minimum from a search about one site. It needn't be the lowest there, nor its charge the stable one. The cell has one defect for about 100 O, and a uniform background cancels any charge. Its O are matched to the perfect film's by the least movement, which also names any vacant site, and a distance from the defect is from the nearest of that site and its H. r²SCAN and LAK are meta-GGAs, and HSE06 is a screened hybrid. A quadrupole coupling, as NMR sees it, is C_Q = eQV_zz/h, where V_zz is the largest principal value in size of the electric field gradient at the nucleus, with the atoms at rest and no spin. η is that tensor's asymmetry, from 0 to 1, and near 1 the sign of C_Q means little. Q is 2.85783 for ²H, −25.58 for ¹⁷O, 772 for ¹¹⁵In, 107 for ⁷¹Ga and 122 for ⁶⁷Zn, in mb (Pyykkö, Mol. Phys. 116, 1328, 2018), the last good to 8%. The cores are frozen, so their polarisation is left out. The atoms described are any H, any hydroxyl's O, the nearest metal to any H on metal and, where electrons are trapped, the nearby metal or pair of metals whose spheres gain most s electrons in r²SCAN. Beside an H, those must also match the metals that hold the electrons in our DFT code. If that leaves no O or no metal, the most changed one is added, which is that within 4 Å whose 1s level the defect moves most, up or down. In, Ga and Zn count as bonded to O within 2.65, 2.35 and 2.5 Å, and to H within 2.45, 2.2 and 2.25, and H to O within 1.3.", "film's_making": "The film is modelled by 8 cubic, periodic and stoichiometric cells of 168 atoms, with no surface and no hydrogen of their own. A learned potential cooled each from a melt, at 10 K/ps from 1,900 to 700 K, at no pressure. r²SCAN relaxed the cells to zero pressure, though a cube keeps a shear stress of about 1 GPa, and aged them: it put a vacancy (neutral, and +2) or a proton at each O, or a hydride beside each metal atom, relaxed, undid that and relaxed again, and kept any form that was over 0.04 eV lower with no O–O or metal–metal bond. A wider search can still find lower ones. A sputtered or ALD film isn't made so, and its structure may differ.", "known_errors": "Against PySCF's r²SCAN with all electrons in 11 small molecules, the gradients at In, Ga and Zn were on average 10 to 12% too small with the usual potentials, and 2 to 4% with semicore ones, which free the next s and p shells. With either they were about 4% too small at O, and 3% too large at H. In four cells of amorphous InGaZnO₄, semicore potentials raised In's by 10%, Ga's by 9% and Zn's by 4%. No value here is corrected for that. In five defects' cells with the usual potentials, a cutoff of 600 eV or four k-points moved an element's in r²SCAN by under 1% on average. No larger cell was tried, and no second code has repeated a film.", "lab_check": "Against seven measured couplings of Zn, Ga and O in crystalline oxides and hydroxides, r²SCAN's median miss was 20%, which misses our bar of 15%, LAK's 20% and HSE06's 18%. r²SCAN's were 20 to 26% too small at three Ga, 43% at the one Zn, and up to 17% too large at three O. With semicore potentials, which we tried afterwards, its median miss was 18%. We found none at In or H, or in a film.", "series": "Quadrupole couplings: added H atoms in amorphous In–Ga–Zn oxide (In:Ga:Zn = 3:1:1)", "cell": {"name": "cell 1, site 112", "atoms_with_no_defect": "In42 Ga14 Zn14 O98", "side_Å": 13.01, "film's_density_g/cm³": 6.27}, "charge": "−1", "hydrogen_is": "H on metal", "atoms_within_4_Å_of_the_defect_or_described_below,_by_their_numbers_in_this_cell,_xyz_in_Å": "H 168: 0.00 0.00 0.00; In 12: 0.11 0.19 1.81; In 30: 0.17 -0.65 -2.06; Ga 52: 1.59 2.00 -0.36; O 112: 1.87 1.28 1.31; O 78: -1.53 -1.92 -1.03; O 105: -2.50 0.60 0.84; O 82: 1.68 -1.79 -1.25; In 24: -1.90 1.91 -0.63; O 130: -0.09 2.76 -0.21; O 163: -1.54 0.61 -2.26; O 101: 1.88 1.00 -1.92; O 153: -1.13 -1.54 2.25; In 7: -2.98 -1.43 0.61; O 151: 1.47 -1.46 2.91; O 99: -0.58 1.41 3.33; In 9: 3.37 -0.58 -1.73; Ga 48: 0.23 -2.84 2.57; O 152: 3.76 -0.98 0.23", "about_this_form": ["This form came from a search for H on metal, which usually isn't the lowest at this charge: in r²SCAN a hydroxyl beside a metal–metal bond is often lower.", "The film doesn't go back once this defect is undone, so its changes include a lasting rearrangement."], "nuclei": [{"nucleus": "²H of atom 168", "is": "an H on metal", "neighbours_(and_how_many_O_each_metal_has)": "In at 1.82 Å (4 O), In at 2.17 Å (6 O); nearest O at 2.62 and 2.66 Å", "C_Q_MHz": {"r²SCAN": 0.059, "LAK": 0.062, "HSE06": 0.061}, "η": {"r²SCAN": 0.04, "LAK": 0.04, "HSE06": 0.04}}, {"nucleus": "¹⁷O of atom 130", "is": "the most changed O within 4 Å", "neighbours_(and_how_many_O_each_metal_has)": "Ga at 1.85 Å (4 O), Ga at 2.02 Å (5 O), In at 2.04 Å (4 O)", "from_the_defect_Å": 2.77, "in_the_perfect_film": "Ga at 1.89 Å (4 O), In at 2.10 Å (5 O), In at 2.18 Å (5 O), In at 2.44 Å (7 O)", "moved_from_there_Å": 1.78, "in_the_perfect_film_in_r²SCAN": {"C_Q_MHz": 2.06, "η": 0.5}, "C_Q_MHz": {"r²SCAN": 5.01, "LAK": 4.59, "HSE06": 5.28}, "η": {"r²SCAN": 0.34, "LAK": 0.34, "HSE06": 0.36}}, {"nucleus": "¹¹⁵In of atom 12", "is": "the nearest metal to an H on metal", "neighbours": "O at 2.07, 2.13, 2.17 and 2.40 Å; H at 1.82 Å; nearest metal Ga at 3.13 Å", "from_the_defect_Å": 1.82, "in_the_perfect_film": "O at 2.06, 2.13, 2.13, 2.18 and 2.38 Å; nearest metal Ga at 3.08 Å", "moved_from_there_Å": 0.07, "in_the_perfect_film_in_r²SCAN": {"C_Q_MHz": 220, "η": 0.86}, "C_Q_MHz": {"r²SCAN": 355, "LAK": 351, "HSE06": 370}, "η": {"r²SCAN": 0.57, "LAK": 0.57, "HSE06": 0.55}}], "other_atoms_within_4_Å": {"columns": "the atom (and its neighbours), its distance from the defect in Å, C_Q in MHz in the perfect film in r²SCAN, the same here in r²SCAN, LAK and HSE06, and η here in r²SCAN", "rows": ["In 30 (6 O and 1 H, was 7 O) 2.17 -340 -317 -316 -336 0.45", "Ga 52 (4 O) 2.58 22.2 15.6 15.6 16.0 0.35", "O 112 (In2Ga) 2.62 5.17 5.49 5.07 5.76 0.43", "O 78 (In4) 2.66 2.90 3.26 3.05 3.44 0.44", "O 105 (In3) 2.71 4.04 3.61 3.31 3.87 0.69", "O 82 (In3) 2.75 -3.02 -2.36 -2.15 -2.52 0.81", "In 24 (4 O, was 5 O) 2.77 -322 158 156 168 0.89", "O 163 (In4) 2.80 -2.41 -2.81 -2.71 -2.89 0.43", "O 101 (In3Ga) 2.86 3.16 -3.01 -2.90 -3.07 0.68", "O 153 (In3Ga) 2.95 3.85 3.31 3.07 3.55 0.40", "In 7 (6 O) 3.36 216 177 174 186 0.48", "O 151 (In3Ga) 3.57 -2.18 -2.31 -2.16 -2.38 0.46", "O 99 (In3) 3.66 4.18 4.47 4.21 4.69 0.41", "In 9 (5 O) 3.83 154 193 192 202 0.21", "Ga 48 (4 O) 3.84 19.0 19.4 19.4 20.0 0.56", "O 152 (In3Zn) 3.89 3.69 3.58 3.35 3.74 0.63"]}, "run_times": ["r²SCAN ground state, with core levels and field gradients, in VASP, 2 runs (168 to 169 atoms): 529 to 689 s each on 16 vCPUs (AMD EPYC, Intel Xeon).", "LAK ground state, with core levels and field gradients, in VASP (169 atoms): 629 s on 16 vCPUs (Intel Xeon).", "HSE06 ground state, with core levels and field gradients, in VASP (169 atoms): 4,194 s on 16 vCPUs (AMD EPYC)."]}